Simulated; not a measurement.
{"formula": "SrLaNiTaO6", "space_group": "F-43m", "property": "refractive index and optical absorption", "method": {"name": "r²SCAN+U by independent particles, moved to HSE06's gap, without excitons, local fields, phonons or spin–orbit coupling", "program": "dft", "known_error": "We have no test on magnets, and in our tests on 54 other crystals with direct gaps over 1.2 eV, it missed the refractive index measured below the gap by 3% on average."}, "notes": ["In a magnet one shift for all transitions is crude, and those within an ion's own shell, which colour many such crystals, are missing. r²SCAN+U misplaces the f levels of La, so the transitions from or to them are unreliable.", "Spin–orbit coupling, which is left out, narrows the band gap by an estimated 0.07 eV, and may move the onsets by as much.", "The onsets share the error of HSE06's gap. In our tests on 44 magnetic insulators of 3d metals, HSE06 missed the measured gap, mostly an edge of absorption, by 0.7 eV on average, and was usually too wide.", "The remaining notes are on the crystal's structure and ground state.", "In our tests on oxides of divalent Mn or Ni, the gap in r²SCAN with a U was mostly too narrow, by up to 1.8 eV.", "r²SCAN+U can choose the wrong magnetic order, or give one to a crystal that really has none."], "caution": "Some of these results are doubtful; see the notes after them.", "values": {"refractive_index_at_long_wavelengths": 2.08, "electronic_permittivity": 4.32, "refractive_index_at_589_nm": 2.12, "abbe_number": 36, "onset_of_direct_absorption_at_1_per_μm_eV": 4.98, "onset_above_band_gap_eV": 0.18, "onset_of_direct_absorption_at_10_per_μm_eV": 5.68, "direct_absorption_at_589_nm_per_μm": 0, "efficiency_of_an_ideal_solar_cell_0.5_μm_thick_by_direct_absorption_percent": 0.0}, "structure": {"cell": {"a": 7.948}, "sites": [["Sr", "4a", 0, 0, 0], ["La", "4b", 0.5, 0.5, 0.5], ["Ni", "4c", 0.25, 0.25, 0.25], ["Ta", "4d", 0.75, 0.75, 0.75], ["O", "24g", 0.5032, 0.25, 0.25]], "relaxed_in": "r²SCAN+U (U = 2.4 eV on Ni)", "starting_structure": "a calculated one from the Alexandria database"}, "ground_state": {"method": "r²SCAN+U", "program": "dft", "energy_above_hull_meV_per_atom": 49, "magnetic_order": "antiferromagnetic"}, "notes_on_the_results": {"notes": ["Every transition is moved up by 1.50 eV, which makes the least direct gap 4.96 eV, as in HSE06. The band gap in HSE06 is 4.80 eV, and without phonons nothing is absorbed between the two.", "The transition across r²SCAN+U's least direct gap is weak: its Kane energy 2|p|²/m is 0.02 eV, as a mean over polarisations. The first transition at that point whose mean Kane energy is 1 eV or more lies 1.38 eV higher.", "The polarisations' onsets lie close together: their spread, from where one reaches 1 per μm to where all do, is 0.02 eV.", "Up to 12 eV, the mean ε₂, smoothed by 0.1 eV, has peaks of 5.3 at 6.4 eV and 7.8 at 7.5 eV.", "The order of its spins splits polarisations that the given structure makes alike, so the spread of the onsets is unsure, and the birefringence may owe something to that order.", "The remaining notes are on the crystal's structure and ground state.", "Another structure of this formula, one from the Materials Project in space group Cm, lies 33 meV per atom below the crystal."]}, "run_times": {"this_property": ["HSE06 single point with band energies (20 atoms, 25 k-points, bands at 4 k-points, spin-polarised): 42 s on 16 vCPUs (Intel Xeon).", "r²SCAN+U single point with independent-particle optics (20 atoms, 256 k-points, 199 bands, k·p interpolation between the k-points, spin-polarised): 2.1 min on 16 vCPUs (Intel Xeon).", "r²SCAN+U single point with independent-particle optics (20 atoms, 256 k-points, 1 k-point for the optics, 85 empty bands, spin-polarised): 94 s on 16 vCPUs (Intel Xeon).", "Together these used 70 vCPU-minutes."]}}